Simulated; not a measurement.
{"formula": "Mg5Pd6As", "space_group": "Cmmm", "property": "relaxed structure and formation energy", "method": {"name": "r²SCAN", "program": "dft", "known_error": "On alloys and other crystals with few anions or none in our tests, it missed measured formation enthalpies by 0.05 eV per atom and volumes by 1.5% on average. Its competing phases and elements may have used any of our builds. Put on one zero, their energies agreed within 0.13 meV per atom in nine of ten, but about one magnetic run in fifty ended in another state."}, "notes": ["A learned potential took the relaxation's first steps, and DFT finished it. No distortion of lower symmetry was looked for, except any that an order of spins or orbitals brings, so the crystal may be unstable against one.", "The hull is built from a list of measured and predicted phases of these elements, in the same method. Most of those were relaxed by a learned potential and then loosely by DFT, which in a few left the potential's cell as it was.", "In our tests the cohesive energies of 22 transition metals missed by 0.4 eV per atom on average, and a compound carries its elements' errors in proportion.", "The states at the Fermi level are averaged over about 0.1 eV.", "A label such as Mg1 counts that element's sites, in the structure's order.", "The formation energy is relative to hcp Mg, fcc Pd (ferromagnetic in r²SCAN, unlike the real metal; the moments lower that metal by about 10 meV per Pd atom) and black As (not its usual form).", "Our list of phases has no other structure of this formula, so none was compared."], "structure": {"cell": {"a": 4.484, "b": 13.452, "c": 6.222}, "sites": [["Mg", "2a", 0, 0, 0], ["Mg", "4i", 0, 0.3308, 0], ["Mg", "4j", 0, 0.3312, 0.5], ["Pd", "4l", 0, 0.5, 0.2536], ["Pd", "8n", 0, 0.1634, 0.255], ["As", "2d", 0, 0, 0.5]], "relaxed_in": "r²SCAN", "before_relaxation": {"source": "a calculated one from the Alexandria database", "space_group": "Cmmm", "cell": {"a": 4.426, "b": 13.306, "c": 6.546}, "sites": [["Mg", "2a", 0, 0, 0], ["Mg", "4i", 0, 0.3313, 0], ["Mg", "4j", 0, 0.3324, 0.5], ["Pd", "4l", 0, 0.5, 0.2524], ["Pd", "8n", 0, 0.1641, 0.2549], ["As", "2d", 0, 0, 0.5]]}}, "values": {"formation_energy_eV_per_atom": -0.651, "energy_above_hull_meV_per_atom": 36, "cohesive_energy_eV_per_atom": 3.65, "band_gap_eV": 0.0, "states_at_fermi_level_per_eV_per_atom": 0.36, "unenhanced_sommerfeld_coefficient_mJ_per_K2_per_mol_of_atoms": 0.85, "density_g_per_cm3": 7.39, "volume_Å3_per_atom": 15.64, "magnetic_order": "none", "dimensions_of_bonding": 3, "is_polar": false, "nearest_neighbours_Å": {"Pd–As": 2.67, "Mg–Pd": 2.71}, "neighbours": {"Mg1": "8 Pd (4 at 2.71 and 4 at 2.74 Å), 2 As at 3.11 Å and 4 Mg at 3.19 Å", "Mg2": "8 Pd (4 at 2.75, 2 at 2.76 and 2 at 2.77 Å) and 6 Mg (2 at 3.11, 2 at 3.12 and 2 at 3.19 Å)", "Mg3": "8 Pd (4 at 2.71, 2 at 2.72 and 2 at 2.74 Å), 4 Mg (2 at 3.11 and 2 at 3.13 Å) and 2 As at 3.19 Å", "Pd1": "2 As at 2.72 Å, 6 Mg (4 at 2.74 and 2 at 2.77 Å) and 6 Pd (1 at 3.07, 4 at 3.14 and 1 at 3.16 Å)", "Pd2": "1 As at 2.67 Å, 7 Mg at 2.71 to 2.76 Å and 6 Pd at 3.05 to 3.23 Å", "As": "8 Pd (4 at 2.67 and 4 at 2.72 Å) and 6 Mg (2 at 3.11 and 4 at 3.19 Å)"}, "lowest_mixture_of_other_formulas": [{"formula": "MgPd", "space_group": "Pm-3m", "share_of_atoms": 0.537, "formation_energy_eV_per_atom": -0.717, "structure_is_from": "the Materials Project"}, {"formula": "Mg2Pd5As", "space_group": "Pbam", "share_of_atoms": 0.37, "formation_energy_eV_per_atom": -0.615, "structure_is_from": "Alexandria"}, {"formula": "Mg3As2", "space_group": "Ia-3", "share_of_atoms": 0.093, "formation_energy_eV_per_atom": -0.794, "structure_is_from": "the Materials Project"}], "energy_above_that_mixture_meV_per_atom": 36}, "notes_on_the_results": {"notes": ["No lower state came from starting with parallel spins."]}, "run_times": {"relaxation_and_ground_state": ["The learned potential PET-MAD, first guess at the structure, which DFT may not use (12 atoms): 8 s on 4 vCPUs (AMD EPYC).", "r²SCAN single point, 4 runs (12 atoms): from 13 s (162 k-points, light settings) to 22 s (162 k-points, spin-polarised, light settings) on 4 vCPUs (AMD EPYC), summing to 74 s.", "r²SCAN single point (12 atoms, 480 k-points): 12 s on 16 vCPUs (AMD EPYC).", "r²SCAN relaxation, 2 runs (12 atoms, 5 steps): 12 s (192 k-points) and 21 s (480 k-points) on 16 vCPUs (AMD EPYC).", "r²SCAN single point with band energies (12 atoms, 240 k-points, bands at 214 k-points): 15 s on 16 vCPUs (AMD EPYC).", "Together these used 21 vCPU-minutes."]}}